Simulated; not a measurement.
{"formula": "Al2TiO5", "space_group": "Cmcm", "property": "point defect", "of": {"defect": "F on O's site", "site": ["O", "8f", 0, 0.0445, 0.617]}, "method": {"name": "HSE06 supercell at one k-point, with the atoms held where r²SCAN left them after a search in PBEsol, and corrected for its size", "program": "VASP 6.6.1, with our DFT code for the band gap and the permittivities, and pydefect 0.10.1 for the correction", "known_error": "Twenty donors' levels were 0.13 eV from measured ones on average, but the eight deeper than 0.1 eV were 0.3 off and the worst 1.2."}, "notes": ["Only the nearest neighbours are listed, so longer bonds may be left out.", "In such a compound of Ti, HSE06's gap may be too wide as well as too narrow, and the levels' depths err with it.", "The remaining notes are on the crystal's structure and ground state.", "In a wide-gap oxide of Ti, V, Nb, Ta, Mo or W, the gap in r²SCAN is typically 0 to 15% below the measured edge of absorption, by our tests."], "caution": "Some of these results are doubtful; see the notes after them.", "structure": {"cell": {"a": 3.592, "b": 9.347, "c": 9.671}, "sites": [["Al", "8f", 0, 0.1405, 0.0557], ["Ti", "4c", 0, 0.8159, 0.25], ["O", "4c", 0, 0.2359, 0.25], ["O", "8f", 0, 0.0445, 0.617], ["O", "8f", 0, 0.3125, 0.5665]], "relaxed_in": "r²SCAN", "starting_structure": "a calculated one from the Materials Project"}, "values": {"host_band_gap_eV": 4.75, "stable_charges": [1, 0], "transition_levels": [{"charges": "+1/0", "above_valence_band_eV": 3.62, "below_conduction_band_eV": 1.13}]}, "ground_state": {"method": "r²SCAN", "program": "our DFT code", "energy_above_hull_meV_per_atom": 23, "magnetic_order": "none"}, "notes_on_the_results": {"notes": ["Charges from +1 to −1 were calculated, in a supercell of 96 atoms whose images lie 10.0 Å apart. There, at one mean-value k-point, away from Γ, VASP relaxed ten defect structures with PBEsol, and then, with r²SCAN, the best at each charge that the defect held. A relaxation stops, often at its first step in the second functional, once it is predicted to gain under 4 meV more in the first or 8 meV in the second, and that gain is counted. One that runs out of steps may have up to 50 meV left. The size correction (after Kumagai and Oba) uses a static permittivity of 9 to 24 by axis. Of three sites it is on the one that is lowest at a charge of +1, by 0.05 and 0.74 eV in PBEsol. Its other charges were started only there, and on another site its levels may differ.", "VASP then ran HSE06 on two of the defect's structures and on the perfect cell, with the atoms held. Those are the states that were stable in r²SCAN or might become so, and the hybrid hasn't tested any other charge. The valence-band top is the perfect cell's highest level, moved by r²SCAN's step from its k-point to the true top, and the gap of 4.8 eV is HSE06's by our DFT code.", "As the Fermi level rises through the gap, the defect's charge goes from +1 to 0. (+1/0) lies 3.62 eV above the valence-band top and 1.13 eV below the conduction-band bottom. No negative state was found to be stable in the gap.", "Counting from the valence-band top, the study from r²SCAN's energies, in the same gap, has (+1/0) at 3.83 eV.", "At a charge of +1, it has 2 Al at 1.88 to 2.02 Å and 1 Ti at 2.06 Å, where O had 2 Al at 1.83 to 1.90 Å and 1 Ti at 1.83 Å. At a charge of 0, with one unpaired electron and 91% of the atoms' spin on one Ti, it has 2 Al at 1.84 to 2.02 Å and 1 Ti at 2.08 Å, where O had 2 Al at 1.83 to 1.90 Å and 1 Ti at 1.83 Å.", "At a charge of 0, HSE06 leaves a force of 0.9 eV/Å, net of any in the perfect cell, on an atom, so that state might gain up to some tenths of an eV by relaxing."]}, "run_times": {"this_property": ["Our DFT code, r²SCAN single point (16 atoms, 80 k-points): 15 s on 4 vCPUs (Intel Xeon Platinum 8259CL).", "Our DFT code, HSE06 single point with band energies (16 atoms, 48 k-points, bands at 3 k-points): 32 s on 16 vCPUs (AMD EPYC).", "Our DFT code, r²SCAN single point with band energies (16 atoms, 108 k-points, bands at 4 k-points): 4 s on 4 vCPUs (AMD EPYC).", "Our DFT code, r²SCAN DFPT Γ-point phonons, permittivity and Born charges with their ground state (16 atoms, 80 k-points, further k-points of its own for the field's response): 14 s on 16 vCPUs (AMD EPYC).", "pydefect, finite-size charge corrections, 10 runs: 2 to 3 s each on 4 vCPUs, summing to 24 s.", "Its runs, timed or not, include those on the perfect crystal, and the semilocal search for the defect's structures."]}}